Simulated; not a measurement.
{"material": "HfS₂ on TeO₂", "family": "stacked monolayers of unlike semiconductors", "design": {"first": "TeO2", "second": "HfS2"}, "what": "The band offsets of one monolayer on another. The barrier for an electron is the second sheet's conduction edge less the first's, and for a hole the first's valence edge less the second's. Where a sheet's two faces are of different elements, the one named last faces the other sheet. A polar sheet's free structure may be given either way up. No sheet's stability was tested. Structures are Cartesian, in Å.", "method": "Each free sheet is relaxed in r²SCAN+rVV10 within its structure type, after a rough relaxation in PBEsol. Its band edges against the vacuum are HSE06's, with r²SCAN's shift by spin–orbit coupling. A slightly strained common cell, relaxed in r²SCAN+rVV10, adds the dipole that joining makes. It stands for a twisted or incommensurate stack, on which the spacing and binding depend. The sheets' mixing of states and screening of each other are left out, as are excitons, and an alloy is one ordered cell. All is in VASP, without spin polarisation.", "check_against_measurements": {"summary": "No barrier for electrons was scored against a measurement in this family. Five between dichalcogenides of Mo, W or Pt were missed by 0.07 eV on average (Baranowski 2017, Li 2021, Catanzaro 2023, Zhao 2024, Zhang 2025). The one that was found for another sheet, from MoS₂ into BN, is converted from two measurements for holes that disagree (Xing 2020, Huberich 2026), and the calculation is 1.3 eV under their mean. The barrier for holes failed its check, mostly through doubtful measurements that it missed by up to 2.8 eV, as from WSe₂ into SnS₂ (Zribi 2019). It was 0.4 to 0.5 eV too small into BN from three dichalcogenides (Ulstrup 2019, Sushko 2020, Magorrian 2022), and 0.4 too large from MoSe₂ into PbI₂ (Xiao 2020). From WS₂ into GaS it is 0.97 eV, against 0.58 for stoichiometric GaS and 0.92 for a sulphur-poor film (Lu 2021). The least change below is a guess from those misses. No binding energy was checked.", "properties": {"barrier for electrons": {"bar": "unchecked", "least_change_taken_as_resolved": "0.6 eV"}}, "failed": {"barrier for holes": "an error in a change of 1.12 eV, against a bar of 0.35 and 1.07 for predicting no change, mostly through three doubtful measurements among nine"}}, "caution": "Some of these results are doubtful; see the notes after them.", "first": {"name": "TeO2", "formula": "TeO2", "structure_type": "as in tellurite", "edges_against_the_facing_vacuum_eV": {"r2SCAN": {"valence": -6.157, "conduction": -3.107}, "HSE06": {"valence": -6.6, "conduction": -2.851}, "HSE06_with_spin_orbit_shift": {"valence": -6.601, "conduction": -2.936}}, "edges_in_this_cell's_zone": ["Γ", "Γ"], "gap_eV": 3.665, "least_direct_gap_eV": 3.665, "vacuum_rise_from_far_to_facing_side_eV": -0.0, "before_relaxing": {"symbols": ["Te", "Te", "O", "O", "O", "O", "O", "O", "Te", "Te", "O", "O"], "cell": [[5.464, 0.0, 0.0], [0.0, 5.607, 0.0], [0.0, 0.0, 18.18818]], "positions": [[5.324668, 4.923507, 10.516627], [0.139332, 0.683493, 7.671553], [4.715432, 4.608954, 8.769145], [4.250992, 3.285702, 11.18818], [0.748568, 0.998046, 9.419035], [3.945008, 0.482202, 11.18818], [1.518992, 5.124798, 7.0], [1.213008, 2.321298, 7.0], [2.871332, 2.120007, 10.516627], [2.592668, 3.486993, 7.671553], [1.983432, 3.801546, 9.419035], [3.480568, 1.805454, 8.769145]]}, "relaxed": {"symbols": ["Te", "Te", "O", "O", "O", "O", "O", "O", "Te", "Te", "O", "O"], "cell": [[5.192909, 0.0, 0.0], [0.0, 5.571095, 0.0], [0.0, 0.0, 17.974703]], "positions": [[5.083525, 4.874988, 10.424034], [0.109384, 0.696107, 7.550669], [4.474066, 4.613458, 8.643875], [4.180796, 3.175455, 10.974703], [0.718843, 0.957636, 9.330829], [3.608567, 0.389907, 10.974703], [1.584341, 5.181187, 7.0], [1.012113, 2.39564, 7.0], [2.705839, 2.08944, 10.424034], [2.48707, 3.481654, 7.550669], [1.877612, 3.743184, 9.330829], [3.315297, 1.827911, 8.643875]]}}, "second": {"name": "HfS2", "formula": "HfS2", "structure_type": "octahedra, like CdI₂", "edges_against_the_facing_vacuum_eV": {"r2SCAN": {"valence": -6.692, "conduction": -5.065}, "HSE06": {"valence": -6.999, "conduction": -4.911}, "HSE06_with_spin_orbit_shift": {"valence": -6.925, "conduction": -4.918}}, "edges_in_this_cell's_zone": ["Γ", "M"], "gap_eV": 2.007, "least_direct_gap_eV": 2.883, "vacuum_rise_from_far_to_facing_side_eV": 0.0, "before_relaxing": {"symbols": ["S", "Hf", "S"], "cell": [[3.6465, 0.0, 0.0], [-1.82325, 3.157962, 0.0], [0.0, 0.0, 16.877623]], "positions": [[-0.0, 2.105308, 7.0], [0.0, 0.0, 8.438812], [1.82325, 1.052654, 9.877623]]}, "relaxed": {"symbols": ["S", "Hf", "S"], "cell": [[3.628752, 0.0, 0.0], [-1.814376, 3.142591, 0.0], [0.0, 0.0, 16.875097]], "positions": [[-0.0, 2.095061, 7.0], [-0.0, 0.0, 8.437548], [1.814376, 1.04753, 9.875097]]}}, "alignment": "type II, with electrons in HfS₂ and holes in TeO₂, 1.73 eV apart", "barriers_from_first_into_second_eV": {"electron": -1.935, "hole": 0.277}, "stack": {"principal_strains": [[0.0043, -0.0114], [0.0118, -0.0043]], "spacing_A": 3.049, "rigid_binding_meV_per_A2": 14.48, "rise_of_second_sheet_by_the_dipole_eV": 0.047, "before_relaxing": {"symbols": ["Te", "Te", "O", "O", "O", "O", "O", "O", "Te", "Te", "O", "O", "Te", "Te", "O", "O", "O", "O", "O", "O", "Te", "Te", "O", "O", "Te", "Te", "O", "O", "O", "O", "O", "O", "Te", "Te", "O", "O", "Te", "Te", "O", "O", "O", "O", "O", "O", "Te", "Te", "O", "O", "Te", "Te", "O", "O", "O", "O", "O", "O", "Te", "Te", "O", "O", "Te", "Te", "O", "O", "O", "O", "O", "O", "Te", "Te", "O", "O", "S", "Hf", "S", "S", "Hf", "S", "S", "Hf", "S", "S", "Hf", "S", "S", "Hf", "S", "S", "Hf", "S", "S", "Hf", "S", "S", "Hf", "S", "S", "Hf", "S", "S", "Hf", "S", "S", "Hf", "S", "S", "Hf", "S", "S", "Hf", "S", "S", "Hf", "S", "S", "Hf", "S"], "cell": [[11.014966, 0.0, 0.0], [-5.507483, 15.645985, 0.0], [0.0, 0.0, 23.9008]], "positions": [[4.819324, 5.325185, 10.424034], [0.688159, 10.3208, 7.550669], [4.560781, 5.937275, 8.643875], [3.139197, 6.231811, 10.974703], [0.946702, 9.70871, 9.330829], [0.385455, 6.80651, 10.974703], [5.122027, 8.839476, 7.0], [2.368286, 9.414174, 7.0], [2.065582, 7.713136, 10.424034], [3.4419, 7.932849, 7.550669], [3.700444, 8.544938, 9.330829], [1.80704, 7.101047, 8.643875], [-0.688159, 5.325185, 10.424034], [6.195642, 10.3208, 7.550669], [-0.946703, 5.937275, 8.643875], [8.64668, 6.231811, 10.974703], [6.454185, 9.70871, 9.330829], [5.892938, 6.80651, 10.974703], [-0.385456, 8.839476, 7.0], [-3.139197, 9.414174, 7.0], [7.573066, 7.713136, 10.424034], [-2.065583, 7.932849, 7.550669], [-1.80704, 8.544938, 9.330829], [7.314523, 7.101047, 8.643875], [4.819324, 0.109856, 10.424034], [0.688159, 5.105472, 7.550669], [4.560781, 0.721946, 8.643875], [3.139197, 1.016483, 10.974703], [0.946702, 4.493382, 9.330829], [0.385455, 1.591182, 10.974703], [5.122027, 3.624147, 7.0], [2.368286, 4.198846, 7.0], [2.065582, 2.497807, 10.424034], [3.4419, 2.717521, 7.550669], [3.700444, 3.32961, 9.330829], [1.80704, 1.885718, 8.643875], [10.326808, 0.109856, 10.424034], [6.195642, 5.105472, 7.550669], [10.068264, 0.721946, 8.643875], [8.64668, 1.016483, 10.974703], [6.454185, 4.493382, 9.330829], [5.892938, 1.591182, 10.974703], [-0.385456, 3.624147, 7.0], [7.875769, 4.198846, 7.0], [7.573066, 2.497807, 10.424034], [8.949383, 2.717521, 7.550669], [9.207927, 3.32961, 9.330829], [7.314523, 1.885718, 8.643875], [-0.688159, 10.540513, 10.424034], [-4.819324, 15.536129, 7.550669], [-0.946703, 11.152603, 8.643875], [-2.368286, 11.447139, 10.974703], [-4.560782, 14.924038, 9.330829], [5.892938, 12.021839, 10.974703], [-0.385456, 14.054804, 7.0], [-3.139197, 14.629502, 7.0], [-3.441901, 12.928464, 10.424034], [-2.065583, 13.148178, 7.550669], [-1.80704, 13.760267, 9.330829], [-3.700444, 12.316375, 8.643875], [4.819324, 10.540513, 10.424034], [0.688159, 15.536129, 7.550669], [4.560781, 11.152603, 8.643875], [3.139197, 11.447139, 10.974703], [0.946702, 14.924038, 9.330829], [0.385455, 12.021839, 10.974703], [5.122027, 14.054804, 7.0], [2.368286, 14.629502, 7.0], [2.065582, 12.928464, 10.424034], [3.4419, 13.148178, 7.550669], [3.700444, 13.760267, 9.330829], [1.80704, 12.316375, 8.643875], [3.981655, 10.600656, 16.9008], [3.981655, 12.686788, 15.463252], [2.145828, 11.643723, 14.025703], [5.817483, 7.471459, 16.9008], [5.817483, 9.557591, 15.463252], [3.981655, 8.514526, 14.025703], [7.653311, 4.342262, 16.9008], [7.653311, 6.428394, 15.463252], [5.817483, 5.385329, 14.025703], [9.489139, 1.213065, 16.9008], [9.489139, 3.299197, 15.463252], [7.653311, 2.256132, 14.025703], [0.31, 10.600656, 16.9008], [0.31, 12.686788, 15.463252], [-1.525828, 11.643723, 14.025703], [2.145828, 7.471459, 16.9008], [2.145828, 9.557591, 15.463252], [0.31, 8.514526, 14.025703], [3.981655, 4.342262, 16.9008], [3.981655, 6.428394, 15.463252], [2.145828, 5.385329, 14.025703], [5.817483, 1.213065, 16.9008], [5.817483, 3.299197, 15.463252], [3.981655, 2.256132, 14.025703], [2.145828, 13.729853, 16.9008], [7.653311, 0.17, 15.463252], [0.31, 14.77292, 14.025703], [-3.361655, 10.600656, 16.9008], [-3.361655, 12.686788, 15.463252], [5.817483, 11.643723, 14.025703], [-1.525828, 7.471459, 16.9008], [-1.525828, 9.557591, 15.463252], [7.653311, 8.514526, 14.025703], [0.31, 4.342262, 16.9008], [0.31, 6.428394, 15.463252], [-1.525828, 5.385329, 14.025703], [2.145828, 1.213065, 16.9008], [2.145828, 3.299197, 15.463252], [0.31, 2.256132, 14.025703], [-1.525828, 13.729853, 16.9008], [3.981655, 0.17, 15.463252], [-3.361655, 14.77292, 14.025703], [5.817483, 13.729853, 16.9008], [0.31, 0.17, 15.463252], [3.981655, 14.77292, 14.025703]]}, "relaxed": {"symbols": ["Te", "Te", "O", "O", "O", "O", "O", "O", "Te", "Te", "O", "O", "Te", "Te", "O", "O", "O", "O", "O", "O", "Te", "Te", "O", "O", "Te", "Te", "O", "O", "O", "O", "O", "O", "Te", "Te", "O", "O", "Te", "Te", "O", "O", "O", "O", "O", "O", "Te", "Te", "O", "O", "Te", "Te", "O", "O", "O", "O", "O", "O", "Te", "Te", "O", "O", "Te", "Te", "O", "O", "O", "O", "O", "O", "Te", "Te", "O", "O", "S", "Hf", "S", "S", "Hf", "S", "S", "Hf", "S", "S", "Hf", "S", "S", "Hf", "S", "S", "Hf", "S", "S", "Hf", "S", "S", "Hf", "S", "S", "Hf", "S", "S", "Hf", "S", "S", "Hf", "S", "S", "Hf", "S", "S", "Hf", "S", "S", "Hf", "S", "S", "Hf", "S"], "cell": [[11.014966, 0.0, 0.0], [-5.507483, 15.645985, 0.0], [0.0, 0.0, 23.898253]], "positions": [[4.817253, 5.322308, 10.435779], [0.693882, 10.325442, 7.559518], [4.54233, 5.922366, 8.652293], [3.129294, 6.235474, 10.983693], [0.964528, 9.722062, 9.343396], [0.372064, 6.802113, 10.992325], [5.137402, 8.83219, 7.004629], [2.383913, 9.416063, 7.008124], [2.059642, 7.723028, 10.438962], [3.446438, 7.927861, 7.561333], [3.718658, 8.535313, 9.343771], [1.789123, 7.118502, 8.657446], [-0.696621, 5.318564, 10.436003], [6.199305, 10.324579, 7.54776], [-0.963434, 5.921188, 8.652789], [8.627068, 6.235601, 10.977685], [6.473244, 9.725924, 9.330809], [5.875082, 6.82064, 10.976981], [-0.367111, 8.837016, 7.004241], [-3.122673, 9.417467, 7.001502], [7.565917, 7.726232, 10.424517], [-2.058626, 7.928654, 7.552838], [-1.784103, 8.531583, 9.334001], [7.298681, 7.116945, 8.642615], [4.812682, 0.101311, 10.437116], [0.693503, 5.107605, 7.560459], [4.54586, 0.70702, 8.654085], [3.116999, 1.006727, 10.977851], [0.966001, 4.50469, 9.342281], [0.36948, 1.592174, 10.96142], [5.138934, 3.619409, 7.007898], [2.384232, 4.200909, 7.006386], [2.062355, 2.505022, 10.43071], [3.447589, 2.711176, 7.556558], [3.719686, 3.314007, 9.339858], [1.791286, 1.90268, 8.647597], [10.321288, 0.098999, 10.427063], [6.199431, 5.110148, 7.557617], [10.049125, 0.700864, 8.644147], [8.636487, 1.013348, 10.987675], [6.472865, 4.509486, 9.340557], [5.87747, 1.588799, 10.995214], [-0.369697, 3.619353, 7.006573], [7.890272, 4.201909, 7.00732], [7.568299, 2.501816, 10.437101], [8.95382, 2.712705, 7.557817], [9.227559, 3.313516, 9.339742], [7.296995, 1.897191, 8.655568], [-0.695883, 10.533496, 10.434378], [-4.813704, 15.537129, 7.552517], [-0.961755, 11.136057, 8.650776], [-2.400548, 11.431779, 10.957969], [-4.539134, 14.934285, 9.333891], [5.867285, 12.047127, 10.943158], [-0.366274, 14.051725, 7.005681], [-3.121941, 14.632163, 7.0], [-3.44599, 12.940326, 10.417532], [-2.059048, 13.141428, 7.548206], [-1.785748, 13.742795, 9.330821], [-3.715919, 12.335637, 8.634577], [4.817702, 10.535077, 10.423757], [0.694237, 15.540327, 7.5612], [4.540422, 11.131947, 8.640078], [3.126948, 11.438521, 10.971371], [0.966376, 14.934937, 9.344173], [0.365561, 12.026685, 10.988599], [5.137513, 14.04759, 7.004482], [2.383614, 14.631767, 7.006942], [2.060473, 12.935029, 10.436367], [3.44557, 13.142503, 7.557484], [3.717417, 13.746219, 9.340158], [1.787221, 12.333149, 8.654971], [3.977659, 10.587952, 16.890887], [3.981406, 12.684212, 15.463565], [2.144022, 11.65514, 14.037028], [5.812952, 7.459814, 16.880251], [5.815165, 9.558406, 15.459154], [3.980986, 8.523455, 14.009597], [7.649713, 4.339316, 16.893098], [7.654089, 6.426501, 15.453426], [5.819558, 5.387174, 14.021718], [9.486561, 1.198628, 16.885688], [9.493365, 3.300378, 15.470214], [7.65569, 2.269031, 14.032163], [0.311792, 10.592448, 16.89395], [0.310814, 12.686047, 15.462398], [-1.523175, 11.654249, 14.04013], [2.146849, 7.465049, 16.880945], [2.144634, 9.56056, 15.45066], [0.30869, 8.525667, 14.016792], [3.981014, 4.341351, 16.891461], [3.977083, 6.425801, 15.444556], [2.140791, 5.385203, 14.020744], [5.814964, 1.200947, 16.88103], [5.814332, 3.299088, 15.461241], [3.981849, 2.270067, 14.022719], [2.145673, 13.731992, 16.890193], [7.653881, 0.171155, 15.446896], [0.312131, 14.778143, 14.011533], [-3.361498, 10.588223, 16.892037], [-3.361032, 12.685361, 15.465087], [5.81779, 11.649332, 14.044729], [-1.525745, 7.463021, 16.883225], [-1.52122, 9.561693, 15.460017], [7.654272, 8.523036, 14.020341], [0.311527, 4.34174, 16.898253], [0.312946, 6.425984, 15.451463], [-1.523627, 5.386768, 14.030142], [2.147302, 1.199927, 16.885208], [2.145492, 3.300816, 15.463079], [0.308698, 2.270864, 14.038823], [-1.525626, 13.732697, 16.888597], [3.980072, 0.173858, 15.44508], [-3.364081, 14.778153, 14.01263], [5.817258, 13.729383, 16.890773], [0.311746, 0.172516, 15.451582], [3.981596, 14.774329, 14.015524]]}}, "notes_on_the_results": {"warnings": ["One barrier is too near zero for this method to settle the type of alignment."]}, "run_times": ["r²SCAN+rVV10 relaxation of a free sheet in VASP, on 6×6 k-points (12 atoms): 1,991 s on 16 vCPUs (AMD EPYC).", "r²SCAN and HSE06 bands of a free sheet in VASP, on 10×8 k-points (12 atoms): 600 s on 60 vCPUs (AMD EPYC).", "r²SCAN bands of a free sheet with spin–orbit coupling in VASP, on 10×8 k-points (12 atoms): 339 s on 60 vCPUs (AMD EPYC).", "r²SCAN+rVV10 relaxation of a free sheet in VASP, on 9×9 k-points (3 atoms): 265 s on 16 vCPUs (Intel Xeon).", "r²SCAN and HSE06 bands of a free sheet in VASP, on 18×18 k-points (3 atoms): 206 s on 16 vCPUs (Intel Xeon).", "r²SCAN bands of a free sheet with spin–orbit coupling in VASP, on 36×36 k-points (3 atoms): 525 s on 16 vCPUs (AMD EPYC).", "r²SCAN+rVV10 search for the stack's spacing in VASP, on 2×2 k-points (117 atoms): 1,473 s on 60 vCPUs (AMD EPYC).", "r²SCAN+rVV10 relaxation of the stack in VASP, on 2×2 k-points, 2 runs (117 atoms): 1,910 to 3,237 s each on 60 vCPUs (Intel Xeon).", "r²SCAN+rVV10 energy and dipole of the stack in VASP, on 2×2 k-points (117 atoms): 992 s on 60 vCPUs (Intel Xeon).", "r²SCAN+rVV10 energy and dipole of the stack's lower sheet in VASP, on 2×2 k-points (72 atoms): 589 s on 60 vCPUs (Intel Xeon).", "r²SCAN+rVV10 energy and dipole of the stack's upper sheet in VASP, on 2×2 k-points (45 atoms): 551 s on 60 vCPUs (Intel Xeon)."]}